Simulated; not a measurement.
{"formula": "SnSe", "space_group": "Pnma", "property": "point defect", "of": {"defect": "Se on Sn's site"}, "method": {"name": "DD-RSH-CAM supercell at one k-point, with the atoms relaxed from where r²SCAN+rVV10 left them after a search in PBEsol, and corrected for its size, with r²SCAN+rVV10's changes of energy in a larger supercell of 96 atoms", "program": "VASP 6.6.1, with our DFT code for the band gap and the permittivities, our DFT code for the step to the valence-band top and the gap's change on relaxing, and pydefect 0.10.1 for the correction", "known_error": "This sort of defect wasn't checked systematically, but donors' levels deeper than 0.1 eV were 0.4 eV from measured ones on average, and anion vacancies' 0.2 eV; those tests had no larger supercell and no relaxation in the hybrid. Any check of this hybrid's levels against measurement, here or in the notes, used r²SCAN's step from the supercell's highest filled level to the valence-band top. None was repeated with the hybrid's own step, which is used here. That step is calculated in our DFT code, and is taken to be the same in VASP."}, "notes": ["Charges from +2 to −2 were calculated, in a supercell of 48 atoms whose images lie 10.0 Å apart. There, at one mean-value k-point, away from Γ, VASP relaxed 21 defect structures with PBEsol, and then, with r²SCAN+rVV10, the best at each charge that the defect held. A relaxation stops, often at its first step in the second functional, once it is predicted to gain under 4 meV more in the first or 8 meV in the second, and that gain is counted. One that runs out of steps may have up to 50 meV left. The size correction (after Kumagai and Oba) uses a static permittivity of 26 to 37 by axis."], "caution": "Some of these results are doubtful; see the notes after them.", "structure": {"cell": {"a": 11.528, "b": 4.121, "c": 4.577}, "sites": [["Sn", "4c", 0.1179, 0.25, 0.1162], ["Se", "4c", 0.3536, 0.25, 0.0145]], "relaxed_in": "r²SCAN+rVV10", "starting_structure": "a calculated one from the Materials Project"}, "values": {"host_band_gap_eV": 0.97, "stable_charges": [0, -2], "further_charges_may_be_stable": true, "transition_levels": [{"charges": "0/-2", "above_valence_band_eV": 0.65, "below_conduction_band_eV": 0.32}]}, "ground_state": {"method": "r²SCAN+rVV10", "program": "our DFT code", "energy_above_hull_meV_per_atom": 0, "magnetic_order": "none"}, "notes_on_the_results": {"notes": ["VASP then relaxed the perfect cell and five of the defect's structures in DD-RSH-CAM, on the same lattice but without dispersion forces. The perfect cell's atoms moved by up to 0.02 Å, which gained 0.02 eV, and the defect's structures were given the same moves beforehand. The valence-band top is the perfect cell's highest level, moved by DD-RSH-CAM's own step from its k-point to the true top, and the gap of 1.0 eV is DD-RSH-CAM's by our DFT code. These values leave out spin–orbit coupling, which narrows the ground state's gap by 0.03 eV. The step from the perfect cell's highest filled level to the valence-band top is 0.12 eV, by two DD-RSH-CAM runs in our DFT code: the relaxed perfect supercell at its one k-point, and the crystal's own cell on a k-mesh, with its atoms given that part of the supercell's moves which keeps the crystal's symmetry. Having only one k-point shifts that level, usually downwards through the exact exchange, and counting the step from it cancels that error. DD-RSH-CAM's share of exact exchange falls from 100% at short range to 7% at long range, which is the inverse of the crystal's electronic permittivity, and is half way between at 0.4 Å.", "With r²SCAN+rVV10, VASP also relaxed the states that are stable or nearly so in a larger supercell, of 96 atoms whose images lie 14.7 Å apart, and corrected them likewise. That changed their energies by +0.32 eV at +2, +0.02 eV at +1, +0.11 eV at 0, +0.17 eV at −1 and +0.18 eV at −2. DD-RSH-CAM wasn't run in that cell, and its energies at those charges are given the same changes.", "As the Fermi level rises through the gap, the defect's charge goes from 0 to −2. (0/−2) lies 0.65 eV above the valence-band top and 0.32 eV below the conduction-band bottom. It takes more than one electron at once (negative U), and there the charge −1 lies 0.18 eV higher. No positive state was found to be stable in the gap (though the crossing (+2/0) lies only 0.07 eV inside the valence band).", "Counting from the valence-band top, the study from r²SCAN+rVV10's energies, in HSE06's gap of 1.0 eV, has (0/−2) at 0.67 eV. That puts (0/−2) 0.38 eV below HSE06's conduction-band bottom.", "At a charge of 0, it has 2 Se at 2.35 Å, where Sn had 3 Se at 2.76 Å, and lies 0.8 Å off the site. At a charge of −2, it has 1 Se at 2.32 Å, where Sn had 3 Se at 2.76 Å, and lies 1.7 Å off the site.", "At a charge of +2 it can rearrange, but the best such structure that was found misses being stable by 0.15 eV where it comes nearest: it has 3 Se at 2.36 to 2.51 Å, where Sn had 3 Se at 2.76 Å, and lies 0.7 Å off the site.", "The defect's own relaxation in DD-RSH-CAM gained 0.03 eV at +2, 0.02 eV at 0, 0.03 eV at −1 and 0.02 eV at −2.", "The following capture's numbers are only for information, and aren't settled, since one of its two states isn't counted as stable. At a charge of −1 the defect can capture an electron from the conduction-band bottom, which frees 0.49 eV. The atoms then move, and give 0.45 eV to phonons, so the emission peaks at 0.05 eV. Of that relaxation, 0.05 eV is the correction for the cell's size, mostly for the ions' polarisation beyond it. The motion and its forces are only those within the cell. By the forces that set off that motion, the phonons' mean energy is 11 meV, and so the Huang–Rhys factor is 39. That makes the band 0.17 eV wide at half its height in the cold, and 0.36 eV at 300 K. The two states' parabolas cross 0.00 eV up, which is the classical barrier to capture without light. Any error in DD-RSH-CAM's gap passes into these energies. This capture is at the level (−1/−2), 0.48 eV above the valence-band top and 0.49 eV below the conduction-band bottom. That isn't among the levels above, since the state at a charge of −1 misses being stable by 0.18 eV where it comes nearest. In that state, with one unpaired electron and 61% of the atoms' spin on two Se, it has 2 Se at 2.34 to 2.84 Å, where Sn had 3 Se at 2.76 Å, and lies 1.0 Å off the site.", "Not every starting structure settled in the search for a distortion that traps an electron at a charge of +2, so a lower state at a charge of +1 may have been missed.", "These further numbers aren't settled. A state at a charge of +1 isn't counted, since a carrier is held only weakly or loosely, and a distortion that wasn't calculated might trap it. If it is counted, then by DD-RSH-CAM's own states, at +2, +1, 0, −1 and −2, (+1/0) lies 0.04 eV above the valence-band top. The energy of so spread a hole depends on the cell. At its one k-point, the perfect crystal's highest filled level lies 0.12 eV below the valence-band top, and the hole gains up to 0.12 eV by exchange with itself.", "Places off the site weren't searched at a charge of +2, and so small an ion may lie lower at one. Only the nearest neighbours are listed, so longer bonds may be left out.", "The remaining notes are on the crystal's structure and ground state.", "At its size, the gap in r²SCAN+rVV10 is typically 20 to 40% too narrow, by our tests, and can be under half the real one."]}, "run_times": {"this_property": ["Our DFT code, r²SCAN DFPT permittivity and Born charges with their ground state (8 atoms, 100 k-points, 440-point k-mesh for the density and further k-points of its own for the field's response): 3.3 min on 4 vCPUs (AMD EPYC 9R45).", "Our DFT code, RPA@r²SCAN dielectric matrix at one q-point with its ground state (8 atoms, 4 k-points, 907 empty bands, 150 eV screening cutoff): 13 s on 16 vCPUs (AMD EPYC).", "Our DFT code, DD-RSH-CAM single point (8 atoms, 72 k-points): 66 s on 16 vCPUs (AMD EPYC).", "Our DFT code, DD-RSH-CAM's screened stand-in single point with band energies (8 atoms, 72 k-points, bands at 7 k-points): 84 s on 16 vCPUs (AMD EPYC).", "Our DFT code, r²SCAN single point, 2 runs (8 atoms): 13 s (192 k-points) and 19 s (48 k-points) on 4 vCPUs.", "Our DFT code, r²SCAN single point with band energies, 4 runs (8 atoms): from 7 s (96 k-points, bands at 4 k-points) to 11 s (48 k-points, bands at 50 k-points) on 4 vCPUs, summing to 35 s.", "Our DFT code, HSE06 single point with band energies (8 atoms, 72 k-points, bands at 7 k-points): 93 s on 16 vCPUs (AMD EPYC).", "Our DFT code, r²SCAN DFPT Γ-point phonons, permittivity and Born charges with their ground state (8 atoms, 100 k-points, 440-point k-mesh for the density and further k-points of its own for the field's response): 1.7 min on 16 vCPUs (AMD EPYC).", "pydefect, finite-size charge corrections, 27 runs: 2 to 3 s each on 4 vCPUs, summing to 60 s.", "Our DFT code, DD-RSH-CAM single point of the perfect supercell for the step to the valence-band top (48 atoms, 1 k-point): 20 s on 16 vCPUs (Intel Xeon).", "Our DFT code, DD-RSH-CAM single point with band edges, on the relaxed atoms, for the step to the valence-band top (8 atoms, 108 k-points): 14 s on 16 vCPUs (Intel Xeon).", "Our DFT code, DD-RSH-CAM single point with band edges for the step to the valence-band top (8 atoms, 108 k-points): 13 s on 16 vCPUs (Intel Xeon).", "Its runs, timed or not, include those on the perfect crystal, and the semilocal search for the defect's structures."]}}